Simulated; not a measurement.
{"formula": "Sr2Sb2O2Se3", "space_group": "C2/m", "property": "dielectric response", "method": {"name": "r²SCAN perturbation theory, at 0 K", "program": "dft", "known_error": "In our tests against measurements, in r²SCAN, electronic permittivities of main-group and closed-shell compounds were typically 4% too high (65 crystals)."}, "notes": ["In our tests on crystals that have gaps under 1.5 eV and no Pb or Bi, the electronic permittivity was up to 40% off.", "The indices and the reflectance, at normal incidence, hold well below the gap and above the vibrations, and the polarisability is by Clausius and Mossotti's relation. A single permittivity is a mean over directions, and the single index and the reflectance follow from the mean electronic permittivity. The principal indices are listed lowest first, and the birefringence is their spread.", "Tensors have x along a and y in the plane of a and b, and a Born tensor is that of the atom at its site's listed position, with a row for each direction of the field. An element's sites are numbered in the structure's order.", "The listed frequencies are harmonic, at Γ and transverse, with each degenerate set given once, and a negative one is imaginary. Stability away from Γ wasn't calculated.", "The values leave out spin–orbit coupling.", "The remaining notes are on the crystal's structure and ground state.", "A measured crystal that otherwise matches it is reported with a distortion to a lower symmetry, which the calculated one lacks."], "caution": "Some of these results are doubtful; see the notes after them.", "values": {"static_permittivity": null, "electronic_permittivity": 9.79, "ionic_permittivity": null, "refractive_index": 3.13, "principal_refractive_indices": [2.129, 3.376, 3.666], "birefringence": 1.537, "reflectance_below_the_gap": 0.266, "electronic_polarisability_Å3_per_formula_unit": 38.4, "static_permittivity_tensor": null, "electronic_permittivity_tensor": [[8.5, 0, 3.39], [0, 13.4, 0], [3.39, 0, 7.43]], "born_charges_e": [{"site": "Sr", "mean": 2.93, "tensor": [[2.67, 0, 0.69], [0, 2.77, 0], [-0.04, 0, 3.35]]}, {"site": "Sb", "mean": 4.79, "tensor": [[3.72, 0, 1.13], [0, 7.58, 0], [1.22, 0, 3.07]]}, {"site": "O", "mean": -2.43, "tensor": [[-2.12, 0, 0.3], [0, -2.33, 0], [0.74, 0, -2.85]]}, {"site": "Se1", "mean": -3.59, "tensor": [[-3.2, 0, -1.34], [0, -5.07, 0], [-1.9, 0, -2.51]]}, {"site": "Se2", "mean": -3.49, "tensor": [[-2.67, 0, -1.45], [0, -5.49, 0], [-0.97, 0, -2.32]]}], "infrared_active_frequencies_cm-1": [-20, 59, 91, 107, 120, 126, 134, 153, 172, 314, 316, 581], "permittivity_that_each_adds": null, "other_optical_frequencies_cm-1": [61, 81, 82, 95, 109, 111, 128, 160, 184, 311, 333, 622], "highest_polar_longitudinal_frequency_cm-1": 634}, "structure": {"cell": {"a": 13.394, "b": 4.036, "c": 9.561, "beta": 123.43}, "sites": [["Sr", "4i", 0.1021, 0, 0.3938], ["Sb", "4i", 0.3082, 0, 0.8553], ["O", "4i", 0.3137, 0, 0.6547], ["Se", "2a", 0, 0, 0], ["Se", "4i", 0.3686, 0, 0.2966]], "relaxed_in": "r²SCAN", "starting_structure": "a calculated one from the Alexandria database"}, "ground_state": {"method": "r²SCAN", "program": "dft", "energy_above_hull_meV_per_atom": 0, "magnetic_order": "none"}, "notes_on_the_results": {"notes": ["The least direct gap is only 1.02 eV in r²SCAN, whose gaps are usually too narrow, so the electronic permittivity and the figures that grow with it may be too large. In our tests r²SCAN's ε∞ was 7% above measurement in GaAs, but 29% in Cu₂O, whose band edge has d states.", "The static permittivity is too unsure to count as a result. A vibration at Γ is imaginary, at 20i cm⁻¹, so in r²SCAN the crystal would distort, unless zero-point motion or heat holds it. The ions' response holds only at a minimum. Moving the atoms along the vibration at 20i cm⁻¹ would lower the space group to C2. From the electrons and the real vibrations alone, the static permittivity would be 16.9 along b, and from 8.88 to 46.2 in the plane of a and c, with a mean of 24.0. That leaves out a polar vibration that came out imaginary or at zero, so a real crystal's value may be far higher for a field along that vibration's dipole.", "The lowest optical vibration's kinetic energy is 50% Se and 50% Sb, and the highest one's 91% O.", "By site, the lowest vibration's kinetic energy is 50% Sb, 35% Se2 and 15% Se1.", "The structure's symmetry forbids piezoelectricity.", "The remaining notes are on the crystal's structure and ground state.", "Without spin–orbit coupling, a narrow gap in r²SCAN of a compound of Sb, Te, Hg or Tl can be too wide as well as too narrow."]}, "run_times": {"this_property": ["r²SCAN DFPT Γ-point phonons, permittivity and Born charges with their ground state (9 atoms, 108 k-points, 375-point k-mesh for the density and further k-points of its own for the field's response): 7.3 min on 16 vCPUs (Intel Xeon).", "r²SCAN DFPT Γ-point phonons with their ground state (9 atoms, 432 k-points): 4.2 min on 16 vCPUs (Intel Xeon).", "Together these used 3.1 vCPU-hours."]}}